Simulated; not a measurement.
{"formula": "Fe(SO4)2", "space_group": "P1", "property": "band gap and magnetic moments under pressure", "method": {"name": "r²SCAN+U (U = 2.5 eV on Fe), from cells of slightly less and more volume with the shape and atoms relaxed, at 0 K", "program": "dft", "known_error": "In our tests of r²SCAN on nine mostly stiff crystals without moments, the gap's dE/d ln V was on average 1.0 eV from the measured one and its dE/dP 7 meV per GPa, though a soft crystal's error per GPa can be many times that, and those tests say nothing of a magnet's slopes."}, "notes": ["The remaining notes are on the crystal's structure and ground state.", "In our tests on oxides, the gap in r²SCAN with a U missed measured ones by 0.5 eV on average, and was about as often too wide as too narrow.", "r²SCAN+U can choose the wrong magnetic order, or give one to a crystal that really has none."], "caution": "Some of these results are doubtful; see the notes after them.", "structure": {"cell": {"a": 8.152, "b": 8.182, "c": 8.839, "alpha": 90.31, "beta": 117, "gamma": 119.34}, "sites": [["Fe", "1a", 0, 0, 0], ["Fe", "1a", 0.0045, 0.4941, 0.5173], ["Fe", "1a", 0.4075, 0.1999, 0.611], ["S", "1a", 0.198, 0.8017, 0.312], ["S", "1a", 0.2196, 0.8918, 0.8165], ["S", "1a", 0.4971, 0.6071, 0.8064], ["S", "1a", 0.5027, 0.3881, 0.3182], ["S", "1a", 0.9208, 0.3131, 0.8201], ["S", "1a", 0.9243, 0.1046, 0.3252], ["O", "1a", 0.0115, 0.3167, 0.3678], ["O", "1a", 0.0346, 0.6736, 0.3575], ["O", "1a", 0.0439, 0.7043, 0.6721], ["O", "1a", 0.084, 0.8296, 0.1412], ["O", "1a", 0.0867, 0.0705, 0.4692], ["O", "1a", 0.0948, 0.463, 0.9859], ["O", "1a", 0.1092, 0.9785, 0.8422], ["O", "1a", 0.307, 0.2338, 0.1517], ["O", "1a", 0.3288, 0.7257, 0.3124], ["O", "1a", 0.3426, 0.6378, 0.6573], ["O", "1a", 0.3487, 0.8629, 0.9797], ["O", "1a", 0.3726, 0.028, 0.7619], ["O", "1a", 0.377, 0.9944, 0.4526], ["O", "1a", 0.4302, 0.4006, 0.7675], ["O", "1a", 0.443, 0.3707, 0.4589], ["O", "1a", 0.4843, 0.6465, 0.9626], ["O", "1a", 0.5745, 0.5829, 0.3034], ["O", "1a", 0.6776, 0.3479, 0.3726], ["O", "1a", 0.7192, 0.7362, 0.8361], ["O", "1a", 0.7209, 0.9858, 0.3212], ["O", "1a", 0.7239, 0.3262, 0.7523], ["O", "1a", 0.8531, 0.1119, 0.8348], ["O", "1a", 0.9065, 0.0501, 0.1564], ["O", "1a", 0.9816, 0.3335, 0.682]], "relaxed_in": "r²SCAN+U (U = 2.5 eV on Fe)", "starting_structure": "a calculated one from the Alexandria database"}, "values": {"gap_slope_with_pressure_meV_per_GPa": 10.4, "gap_slope_with_log_volume_eV": -0.33, "least_direct_gap_slope_with_log_volume_eV": -0.32, "log_moment_slope_with_log_volume": 0.21, "hydrostatic_bulk_modulus_GPa": 31.4}, "ground_state": {"method": "r²SCAN+U", "program": "dft", "energy_above_hull_meV_per_atom": 102, "band_gap_eV": 0.14, "magnetic_order": "ferrimagnetic"}, "notes_on_the_results": {"notes": ["With 1% less and more volume (steps of 0.01 in ln V), and the shape and atoms relaxed, in the same magnetic order, the pressure changes by +0.33 and −0.30 GPa, which is a bulk modulus of 31.4 GPa. Each 1% of volume changes a by 0.33%, b by 0.36% and c by 0.33%, and the angles too.", "The r²SCAN+U gap changes by +3 meV when squeezed and by −3 meV when stretched, so dE/d ln V is −0.33 eV and dE/dP is 10.4 meV per GPa.", "The least direct gap changes by +3 meV when squeezed and by −4 meV when stretched, so its dE/d ln V is −0.32 eV and its dE/dP is 10.2 meV per GPa.", "The integral of the spin density's size, which is 0.51 μB per atom, changes by −0.21% when squeezed and by +0.20% when stretched, so d ln m/d ln V is 0.21. The net moment doesn't change.", "A slope of under 1 eV in the volume is within the method's error, so even its sign is unsure.", "The remaining notes are on the crystal's structure and ground state.", "The crystal's relaxation began in space group R3 with 33 atoms in the primitive cell, and didn't keep that symmetry."]}, "run_times": {"this_property": ["r²SCAN+U relaxation in a fixed cell, 11 runs (33 atoms, 108 k-points, spin-polarised): from 3.1 min (2 steps) to 10 min (10 steps) on 16 vCPUs (Intel Xeon), summing to 73 min.", "r²SCAN+U single point with band energies, 3 runs (33 atoms, 108 k-points, spin-polarised): from 3.3 min (bands at 201 k-points) to 6.0 min (bands at 202 k-points) on 16 vCPUs (Intel Xeon), summing to 14 min.", "Together these used 23 vCPU-hours."]}}